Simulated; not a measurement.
{"formula": "ScFe6P4", "space_group": "P-6m2", "property": "magnetocrystalline anisotropy and orbital moments", "method": {"name": "r²SCAN with spin–orbit coupling, in the projected form, by second variation, summed by tetrahedra, without the spins' canting", "program": "dft", "known_error": "On 20 ferromagnetic metals in our tests, given their measured structures and orders, it had the measured easy direction for 16 and the anisotropy constant within a factor of two for 10, but another order can reverse its sign. r²SCAN has no unique form for spins that can tilt. On 60 random magnets with small cells, in the DFT code but with smearing, older PAW data and coarser k-meshes, the spin–orbit part in its multicollinear form, which we trust less, differed from the projected form's by a median of 21%, and had the other sign for 6."}, "notes": ["The anisotropy is for 0 K, and includes the dipolar energy. We haven't tested the orbital moments against measurements.", "The remaining notes are on the crystal's structure and ground state.", "r²SCAN puts the magnetic metals Cr, Fe and Co too low in energy beside many of their compounds, so one that has been made can seem unstable, most of all where that element is among its competing phases.", "r²SCAN can give a metal moments that are too large, or that the real one lacks, and can choose the wrong order."], "caution": "The crystal's structure or ground state is in some doubt; see the notes after the results.", "structure": {"cell": {"a": 6.566, "c": 3.525}, "sites": [["Sc", "1a", 0, 0, 0], ["Fe", "3j", 0.5419, 0.4581, 0], ["Fe", "3k", 0.2032, 0.7968, 0.5], ["P", "1c", "1/3", "2/3", 0], ["P", "3k", 0.82, 0.18, 0.5]], "relaxed_in": "r²SCAN", "starting_structure": "a calculated one, made by putting other elements into a structure from the Materials Project or the Crystallography Open Database and relaxing it with the learned potential PET-OMat"}, "values": {"anisotropy_constant_MJ_per_m3": 0.18, "anisotropy_energy_meV_per_magnetic_atom": 0.025, "easy_axis": "[120]", "hard_axis": "c", "direction_is_clear_of_the_k_point_error": true, "orbital_moments_μB": {"spins along [120]": {"Sc": -0.002, "Fe1": 0.046, "Fe2": 0.034}, "spins along a": {"Sc": 0.001, "Fe1": 0.043, "Fe2": 0.034}}}, "ground_state": {"method": "r²SCAN", "program": "dft", "energy_above_hull_meV_per_atom": 27, "magnetic_order": "antiferromagnetic"}, "notes_on_the_results": {"notes": ["In the calculated order, spins are parallel out to 2.56 Å, and opposed in half of the Fe1–Fe2 pairs at 2.72 Å and in all of the Fe1–Fe1 pairs at 3.52 Å. An element's sites are numbered as they come in the structure. The real crystal's pattern can be another.", "Spin–orbit coupling is added to the collinear state by second variation. In r²SCAN the spin moments within atomic spheres are Fe1 ±2.25 and ±2.19; Fe2 ±1.33 and ±1.28 μB.", "The easiest direction is [120]. Spins along a cost 0.0250 meV per magnetic atom more, and along c, the hardest, 0.0446. The barrier between the first two is K = 0.183 MJ/m³, to within about 0.036 from the k-points and how they are summed. The order has less symmetry than the crystal, and this is for the domain whose spins are reversed by the shortest step along [110] and kept by that along a.", "In meV per magnetic atom, the energy along a less that along [120] is made of +0.0186 from spin–orbit coupling in second variation with smearing, +0.0097 from removing the smearing and −0.0033 from the dipolar fields between the atoms (without a sample's shape). Half the change in each element's spin–orbit energy is Sc −0.0007, Fe +0.0184, P +0.0006. That splits what two elements cause together equally between them, and would add up to the first part if second order were exact. The shares leave out what removing the smearing adds, so they are at best a rough guide to which element causes the anisotropy.", "Orbital moments are means over a site's atoms, projected on orthogonalised (Löwdin) atomic orbitals, in second variation, and positive where parallel to the atom's spin.", "The dipolar part is summed over the spin density of the run without spin–orbit coupling. It leaves out each atom's field on itself, taking an atom to be all the points that lie nearest to it. With touching spheres as the atoms, it would be −0.0034 meV per magnetic atom, in place of −0.0033.", "In its projected form, r²SCAN sees the spin density only along the direction that is being tested, so a tilt of the spins away from that direction has no exchange field. Symmetry lets the spins cant when they lie along some of these directions. The projected form leaves out the energy of that canting, which can exceed the whole anisotropy, and reverse its sign.", "The finest k-mesh has 1,152 points. The directions' energies are summed on it by tetrahedra, which have no smearing but converge more slowly with the k-mesh. The density, the spin and orbital moments and the elements' shares have a Gaussian smearing of 0.1 eV. The PAW data and the cutoff, of 561 eV, are the defaults of the DFT code.", "The remaining notes are on the crystal's structure and ground state.", "In its magnetic order, a distortion strains the crystal by up to 0.3% and shifts atoms by up to 0.02 Å, which is averaged out in the structure that is given."]}, "run_times": {"this_property": ["r²SCAN single point (22 atoms, 144 k-points, spin-polarised): 81 s on 8 vCPUs (Intel Xeon).", "NumPy and SciPy, dipolar sum over the spin density: 11 s on 8 vCPUs (Intel Xeon).", "r²SCAN single point with force-theorem magnetic anisotropy, continued from the converged state (22 atoms, 144 k-points, 1,152-point k-mesh for the non-self-consistent bands, spin-polarised): 44 min on 8 vCPUs (Intel Xeon).", "Together these used 6.1 vCPU-hours."]}}